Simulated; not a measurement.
{"formula": "CuMn2F9", "space_group": "C2/m", "property": "plasma frequency and Fermi velocity", "method": {"name": "r²SCAN+U (U = 3 eV on Cu and 1.7 eV on Mn)", "program": "The DFT code and BoltzTraP2 26.3.1", "known_error": "In our tests on 28 metals, its plasma frequencies missed the measured ones by 13% in the median and were mostly too high, most of all in the magnets Fe and FeSn, at 1.7 and 2.6 times the measured."}, "notes": ["These figures depend on the U, and this method can leave a real Mott insulator metallic.", "These are the figures of the magnetic order that is given, and can change much with that order.", "The remaining notes are on the crystal's structure and ground state.", "r²SCAN+U can choose the wrong magnetic order, or give one to a crystal that really has none.", "With a U, an order of the d orbitals can distort a crystal far more than it really does."], "caution": "Some of these results are doubtful; see the notes after them.", "structure": {"cell": {"a": 9.316, "b": 5.37, "c": 6.61, "beta": 91}, "sites": [["Cu", "2a", 0, 0, 0], ["Mn", "4i", 0.3288, 0, 0.3323], ["F", "2d", 0, 0.5, 0.5], ["F", "4f", 0.25, 0.25, 0.5], ["F", "4i", 0.1515, 0, 0.1876], ["F", "8j", 0.0995, 0.2619, 0.8267]], "relaxed_in": "r²SCAN+U (U = 3 eV on Cu and 1.7 eV on Mn)", "starting_structure": "a calculated one, made by putting other elements into a structure from the Materials Project or the Crystallography Open Database and relaxing it with the learned potential PET-OMat"}, "values": {"plasma_frequency_eV": null, "rms_fermi_velocity_1e5_m_per_s": null, "resistivity_times_mean_free_path_1e-16_ohm_m2": null, "spin_polarisation_of_current_percent": null}, "ground_state": {"method": "r²SCAN+U", "program": "dft", "energy_above_hull_meV_per_atom": 54, "magnetic_order": "ferrimagnetic", "kind_of_order_is_decided_in_this_method": false}, "notes_on_the_results": {"notes": ["BoltzTraP2 interpolated the bands from 6852 irreducible k-points. The sums over the Fermi surface are at 300 K, without spin–orbit coupling. The plasma frequency is Drude's, unscreened. All electrons are taken to have one mean free path λ, which isn't calculated. Correlations that make electrons heavier are left out. The figures below failed a check, so they are only a guide, and aren't given as values.", "The plasma frequency is 0.29 eV at 4° from [101], 0.13 along b and 0.12 at 15° from [10−1], with a root mean square of 0.19. The root-mean-square velocity is 1.93 × 10⁵ m/s.", "The resistivity times λ is 1300 × 10⁻¹⁶ Ω m² at 4° from [101], 5100 along b and 6000 at 16° from [10−1], with a harmonic mean of 2600. A product of over 999 isn't given as a value, since it is only rough, and the k-mesh's noise can make it far too low.", "The mean plasma frequency is 0.19 eV for the majority spin and 0.00 eV for the minority spin, which add in squares. In these sums the two spins have 0.01 and 0.00 states per eV and atom. With one relaxation time, the current's spin polarisation is 100%, in favour of the majority spin.", "With under 0.02 states per eV and atom at the Fermi level the sums are unsure, since the k-meshes may miss or misjudge such small pockets of carriers. The valence and conduction bands overlap by next to nothing, if at all, so the number of carriers depends strongly on the temperature.", "A plasma frequency under 0.2 eV may be mostly the k-mesh's noise.", "The remaining notes are on the crystal's structure and ground state.", "The crystal's relaxation began in space group P-3m1 with 12 atoms in the primitive cell, and didn't keep that symmetry.", "The magnetic order is undecided, since the lowest states are too close to rank with confidence.", "The crystal comes out as a metal with its U, which suits insulators: a U favours moments, and an order of charges or orbitals that would open a gap can be missed."]}, "run_times": {"this_property": ["r²SCAN+U single point with band energies, 22 runs (12 atoms, 486 k-points, spin-polarised): from 26 s (bands at 134 k-points) to 92 s (bands at 685 k-points) on 16 vCPUs, summing to 15 min.", "BoltzTraP2, band interpolation and Boltzmann transport, 4 runs (12 atoms, 2 bands): from 3 s (134 irreducible k-points) to 29 s (2,414 irreducible k-points) on 4 vCPUs (AMD EPYC), summing to 40 s.", "BoltzTraP2, band interpolation and Boltzmann transport (12 atoms, 2 bands, 6,852 irreducible k-points): 4.8 min on 32 vCPUs (Intel Xeon).", "Together these used 6.6 vCPU-hours."]}}